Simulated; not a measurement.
{"formula": "Na2ZnMn2O6", "space_group": "C2/m", "property": "Bader charges", "method": {"name": "r²SCAN+U (U = 1.7 eV on Mn), with Bader's analysis of the density", "program": "our DFT code", "known_error": "In our tests on over 100 crystals, our DFT code's and VASP's mean charges of an element differed by 0.01 e in the median, and by about 0.3 e at most, in perchlorates, where our DFT code's match a calculation with all the electrons."}, "notes": ["A Bader charge is not an oxidation state: in a salt it's usually smaller, and in an alloy it also counts how the atoms share the space.", "Our own script averages the atoms' charges, and gives any maximum of the density on a bond between two like atoms of a non-metal or metalloid to those atoms.", "The remaining notes are on the crystal's structure and ground state.", "In our tests on oxides, the gap in r²SCAN with a U missed measured ones by 0.5 eV on average, and was about as often too wide as too narrow.", "r²SCAN+U can choose the wrong magnetic order, or give one to a crystal that really has none."], "caution": "The crystal's structure or ground state is in some doubt; see the notes after the results.", "values": {"mean_charges_e": {"Na": 0.88, "Zn": 1.34, "Mn": 1.98, "O": -1.18}, "mean_basin_volumes_Å3": {"Na": 8.1, "Zn": 8.6, "Mn": 6.8, "O": 13.6}}, "structure": {"cell": {"a": 5.014, "b": 8.834, "c": 5.643, "beta": 106.19}, "sites": [["Na", "4g", 0, 0.1606, 0], ["Zn", "2c", 0, 0, 0.5], ["Mn", "4h", 0, 0.3346, 0.5], ["O", "4i", 0.2935, 0, 0.3111], ["O", "8j", 0.2368, 0.1826, 0.6902]], "relaxed_in": "r²SCAN+U (U = 1.7 eV on Mn)", "starting_structure": "a calculated one from the Alexandria database"}, "ground_state": {"method": "r²SCAN+U", "program": "our DFT code", "energy_above_hull_meV_per_atom": 0, "magnetic_order": "ferromagnetic", "kind_of_order_is_decided_in_this_method": false}, "notes_on_the_results": {"notes": ["The remaining notes are on the crystal's structure and ground state.", "The magnetic order is undecided, since the lowest states are too close to rank with confidence.", "The gap depends on the order: in r²SCAN+U and on the same k-points, another state, with opposed spins and no net moment, has a gap that is 0.11 eV wider."]}, "run_times": {"this_property": ["Our DFT code, r²SCAN+U single point with Bader charges (11 atoms, 360 k-points, spin-polarised): 13 s on 16 vCPUs (AMD EPYC)."]}}